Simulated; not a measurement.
{"molecule": "GeMe(OH)3", "what": "How trihydroxy(methyl)germane ionises, takes up an electron and breaks into ions, in the gas", "formula": "CH6GeO3", "ligands": {"Me": "methyl", "OH": "hydroxo"}, "about": "Each species is calculated as one molecule in vacuum, in its lowest form found. Molecules are chosen to fill series, and some have never been made.", "series": ["The ions of MMe(OH)3, in the gas", "The ions of Ge(OH)3X, in the gas", "The ions of GeMeX3, in the gas", "The ions of GeMe₄₋ₙ(OH)ₙ, in the gas", "The ions of GeMe(OH)ₙ, in the gas", "Ions by the loss of Me from MMe(OH)3, in the gas", "Ions by the loss of X from Ge(OH)3X, in the gas", "Ions by the loss of Me from GeMeX3, in the gas", "Ions by the loss of Me from GeMe₄₋ₙ(OH)ₙ, in the gas", "Ions by the loss of Me from GeMe(OH)ₙ, in the gas", "Ions by the loss of OH from MMe(OH)3, in the gas", "Ions by the loss of OH from Ge(OH)3X, in the gas", "Ions by the loss of X from GeMeX3, in the gas", "Ions by the loss of OH from GeMe₄₋ₙ(OH)ₙ, in the gas", "Ions by the loss of OH from GeMe(OH)ₙ, in the gas"], "method": {"program": "PySCF 2.15.1, with density fitting. Our own code converges most of its orbitals, by direct minimisation, moves the atoms, and does some of its sums in a faster order.", "structures": "Relaxed in ωB97X-D3(BJ) and def2-TZVP (def2-SVP on C and H past 12 atoms), with core potentials beyond Kr, and with diffuse s and p functions for an anion. Differences of its forces gave the harmonic vibrations. Hirshfeld's charges and spins rest on spherical, spin-restricted Hartree–Fock atoms in their ground configurations, with fractional fillings.", "search": "A neutral's shapes, conformers and spins were searched with the learned potential OrbMol-v2, and then with DFT. Each ion was relaxed in its likely spins, first in def2-SVP, from the neutral's structure, from forms that the potential proposed and, with up to 8 atoms, from stretched and bent ones. It's the lowest form that any start reached, even if its bonds changed. Other isomers weren't searched for, and may lie lower.", "energies": "Differences of single points on those structures, with all electrons and scalar relativity (X2C), in x2c-TZVPPall with diffuse s, p and d functions (on H, x2c-TZVPall with a diffuse s). Each electronic state is the lowest found in ωB97X-D3(BJ), and the other methods start from it. Open shells are unrestricted, and so is a singlet where that was found to lower it. The main method is ωB97M-V, whose VV10 term is added after convergence, and B2GP-PLYP is a double hybrid. Each species has the spin that is lowest in ωB97M-V, unless all three other functionals put another lower. PBE0, and r²SCAN more so, tend to spread a hole or an extra electron too widely, which makes such ions too stable. An anion counts only if it holds its electron, in ωB97M-V and at its own structure, since the energy of one that doesn't depends on the basis.", "CCSD(T)": "On BHandHLYP's determinant of the same state, in x2c-QZVPPall with diffuse s to f functions (on H, x2c-TZVPPall with diffuse s and p). The empty orbitals are cut to the natural ones with fillings over about 10⁻⁴, and MP2 adds the rest. The valence is correlated, with the outer core of groups 1 to 12 and the filled d shell of groups 13 and 14. It isn't extrapolated to a complete basis.", "shared_terms": "Every method's value includes the same spin–orbit shift, from two-component X2C with Boettger's screening, in a split-valence basis, with 30% exact and 70% non-collinear Slater exchange, whose spin part is scaled where a transition metal's spin would otherwise change. In tests that scaling itself lowered a state by up to 0.14 eV (2% of an ionisation energy), and which states had it isn't recorded. The shift can also miss much of a degenerate level's lowering, which matters most in small radicals of heavy metals. Adiabatic values and thresholds are for 0 K, with the same unscaled zero-point energies. Vertical ones have none. An affinity is positive where the anion lies below the neutral.", "neutrals_whose_search_was_refined_in_PBE0-D3(BJ)_in_dft": ["GeMe(OH)3", "Ge(OH)3", "CH3", "GeMe(OH)2", "OH"]}, "checks_against_measurements": ["On 58 measured vertical ionisation energies of main-group molecules (all closed-shell, and mostly halides, hydrides and organics), ωB97M-V is off by a mean of 0.14 eV (1.3%), which passes the limit of 3% that was set beforehand, as do its trends. It had no case like this one, so this counts as unchecked.", "On 34 measured adiabatic ionisation energies of main-group molecules (mostly small hydrides, halides and alkyls, and none of Ga, In, Sn or Zn), ωB97M-V is off by a mean of 0.16 eV (1.6%), which passes the limit of 3% that was set beforehand, as do its trends. It had no case like this one, so this counts as unchecked.", "On 16 measured thresholds of dissociative ionisation (of halomethanes, three hydrides and three carbonyls), ωB97M-V is off by a mean of 0.25 eV (2.1%), which passes the limit of 3% that was set beforehand, as do its trends. It had no case like this one, so this counts as unchecked.", "Vertical affinities and the other thresholds have no check of their own."], "check_of_the_search": "120 of these molecules, of up to 25 atoms, were drawn at random and calculated again from other starts, with twice the search. Of 63 main-group ones, 59 kept their ionisation energies and adiabatic affinity within 0.05 eV (about 0.5% of an ionisation energy), and in 1 a value changed by over 0.2 eV or only one search found the ion. Of 57 with a transition metal, 54 kept their ionisation energies and adiabatic affinity within 0.05 eV (about 0.5% of an ionisation energy), and in none a value changed by over 0.2 eV or only one search found the ion.", "check_in_a_second_code": "Psi4 1.11 repeated ωB97M-V's single points for 56 small molecules drawn at random, from its own first guess and with no search for the electronic state. Of 99 adiabatic ionisation energies and affinities, 88 agree within 0.02 eV (about 0.2% of an ionisation energy, or 1% of an affinity), and 9 differ by over 0.1 eV. In 8 of those Psi4's total energies are the higher, as they would be if it stopped in a higher state. The median difference is 0.3 meV. ", "ionisation": {"vertical_ionisation_energy": {"eV": {"ωB97M-V": 11.0, "PBE0-D3(BJ)": 10.6, "r²SCAN-D4": 10.22, "B2GP-PLYP-D3(BJ)": 10.94, "CCSD(T)": 11.17}, "agreement": "They agree on its sign, and span 0.95 eV (9% of ωB97M-V's).", "of_which_eV": {"spin–orbit": 0.0}}, "adiabatic_ionisation_energy": {"eV": {"ωB97M-V": 10.18, "PBE0-D3(BJ)": 10.02, "r²SCAN-D4": 9.84, "B2GP-PLYP-D3(BJ)": 10.15, "CCSD(T)": 10.26}, "agreement": "They agree on its sign, and span 0.42 eV (4% of ωB97M-V's).", "of_which_eV": {"zero-point": -0.06, "spin–orbit": 0.0}}, "the_ion's_relaxation_from_the_neutral's_structure_in_ωB97M-V_eV": -0.76, "the_orbital_that_is_emptied_in_ωB97M-V": {"percent_on": {"O 2p": 69, "C 2p": 24}, "rms_radius_Å": 2.0, "without_that_electron_it_is_a": "doublet"}}, "attachment": {"notes": ["At the neutral's structure, GeMe(OH)3⁻ isn't bound in these calculations, so no vertical affinity is given.", "The lowest form found of GeMe(OH)3⁻ doesn't hold its electron in ωB97M-V."]}, "breaking": {"a_threshold_is": "The least energy that an electron has to bring, for two parts at rest in their lowest forms. An ion can appear later than that, since no barrier or rate of breaking is calculated, and attachment happens only at the molecule's resonances, which aren't calculated either. A negative threshold means that the step gives out energy. To break a bond into neutrals or an ion pair, an electron usually has to excite the molecule first, which can take several eV more than the energy given. Only the breaks that are listed were calculated, and another, such as one within a ligand or the loss of H2 or HX, may need less.", "breaks": [{"parts": [{"species": "Ge(OH)3", "name": "trihydroxogermanium", "spins": {"Ge(OH)3": "doublet", "Ge(OH)3⁺": "singlet", "Ge(OH)3⁻": "singlet"}, "in_ωB97M-V_eV": {"adiabatic ionisation energy": 7.69, "adiabatic electron affinity": 2.54}}, {"species": "CH3", "name": "methyl radical", "spins": {"CH3": "doublet", "CH3⁺": "singlet", "CH3⁻": "singlet"}, "in_ωB97M-V_eV": {"adiabatic ionisation energy": 9.74, "adiabatic electron affinity": 0.05}}], "thresholds": [{"bond dissociation energy at 0 K": "GeMe(OH)3 → Ge(OH)3 + CH3", "eV": {"ωB97M-V": 3.47, "PBE0-D3(BJ)": 3.38, "r²SCAN-D4": 3.17, "B2GP-PLYP-D3(BJ)": 3.46, "CCSD(T)": 3.56}, "agreement": "They agree on its sign, and span 0.39 eV (11% of ωB97M-V's).", "of_which_eV": {"zero-point": -0.24, "spin–orbit": 0.0}}, {"dissociative ionisation": "e⁻ + GeMe(OH)3 → Ge(OH)3⁺ + CH3 + 2 e⁻", "eV": {"ωB97M-V": 11.16, "PBE0-D3(BJ)": 11.09, "r²SCAN-D4": 10.96, "B2GP-PLYP-D3(BJ)": 11.1, "CCSD(T)": 11.18}, "agreement": "They agree on its sign, and span 0.22 eV (2% of ωB97M-V's).", "of_which_eV": {"zero-point": -0.17, "spin–orbit": 0.0}, "dissociation_energy_of_GeMe(OH)3⁺_into_these_in_ωB97M-V_eV": 0.98}, {"dissociative ionisation": "e⁻ + GeMe(OH)3 → Ge(OH)3 + CH3⁺ + 2 e⁻", "eV": {"ωB97M-V": 13.21, "PBE0-D3(BJ)": 13.37, "r²SCAN-D4": 13.32, "B2GP-PLYP-D3(BJ)": 13.23, "CCSD(T)": 13.37}, "agreement": "They agree on its sign, and span 0.16 eV (1% of ωB97M-V's).", "of_which_eV": {"zero-point": -0.19, "spin–orbit": 0.0}, "dissociation_energy_of_GeMe(OH)3⁺_into_these_in_ωB97M-V_eV": 3.03}, {"dissociative attachment": "e⁻ + GeMe(OH)3 → Ge(OH)3⁻ + CH3", "eV": {"ωB97M-V": 0.93, "PBE0-D3(BJ)": 1.01, "r²SCAN-D4": 0.82, "B2GP-PLYP-D3(BJ)": 0.99, "CCSD(T)": 1.04}, "agreement": "They agree on its sign, and span 0.22 eV (24% of ωB97M-V's).", "of_which_eV": {"zero-point": -0.24, "spin–orbit": 0.0}}, {"dissociative attachment": "e⁻ + GeMe(OH)3 → Ge(OH)3 + CH3⁻", "eV": {"ωB97M-V": 3.42, "PBE0-D3(BJ)": 3.45, "r²SCAN-D4": 3.3, "B2GP-PLYP-D3(BJ)": 3.5, "CCSD(T)": 3.51}, "agreement": "They agree on its sign, and span 0.21 eV (6% of ωB97M-V's).", "of_which_eV": {"zero-point": -0.27, "spin–orbit": 0.0}}, {"ion pair": "e⁻ + GeMe(OH)3 → Ge(OH)3⁻ + CH3⁺ + e⁻", "eV": {"ωB97M-V": 10.67, "PBE0-D3(BJ)": 11.0, "r²SCAN-D4": 10.97, "B2GP-PLYP-D3(BJ)": 10.77, "CCSD(T)": 10.85}, "agreement": "They agree on its sign, and span 0.33 eV (3% of ωB97M-V's).", "of_which_eV": {"zero-point": -0.2, "spin–orbit": 0.0}}]}, {"parts": [{"species": "GeMe(OH)2", "name": "dihydroxo(methyl)germanium", "spins": {"GeMe(OH)2": "doublet", "GeMe(OH)2⁺": "singlet", "GeMe(OH)2⁻": "singlet"}, "in_ωB97M-V_eV": {"adiabatic ionisation energy": 6.91, "adiabatic electron affinity": 1.88}}, {"species": "OH", "name": "hydroxyl radical", "spins": {"OH": "doublet", "OH⁺": "triplet", "OH⁻": "singlet"}, "in_ωB97M-V_eV": {"adiabatic ionisation energy": 12.98, "adiabatic electron affinity": 1.7}}], "thresholds": [{"bond dissociation energy at 0 K": "GeMe(OH)3 → GeMe(OH)2 + OH", "eV": {"ωB97M-V": 4.53, "PBE0-D3(BJ)": 4.39, "r²SCAN-D4": 4.35, "B2GP-PLYP-D3(BJ)": 4.56, "CCSD(T)": 4.68}, "agreement": "They agree on its sign, and span 0.33 eV (7% of ωB97M-V's).", "of_which_eV": {"zero-point": -0.17, "spin–orbit": 0.0}}, {"dissociative ionisation": "e⁻ + GeMe(OH)3 → GeMe(OH)2⁺ + OH + 2 e⁻", "eV": {"ωB97M-V": 11.44, "PBE0-D3(BJ)": 11.34, "r²SCAN-D4": 11.38, "B2GP-PLYP-D3(BJ)": 11.46, "CCSD(T)": 11.59}, "agreement": "They agree on its sign, and span 0.25 eV (2% of ωB97M-V's).", "of_which_eV": {"zero-point": -0.12, "spin–orbit": 0.0}, "dissociation_energy_of_GeMe(OH)3⁺_into_these_in_ωB97M-V_eV": 1.26}, {"dissociative ionisation": "e⁻ + GeMe(OH)3 → GeMe(OH)2 + OH⁺ + 2 e⁻", "eV": {"ωB97M-V": 17.5, "PBE0-D3(BJ)": 17.35, "r²SCAN-D4": 17.35, "B2GP-PLYP-D3(BJ)": 17.49, "CCSD(T)": 17.6}, "agreement": "They agree on its sign, and span 0.25 eV (1% of ωB97M-V's).", "of_which_eV": {"zero-point": -0.21, "spin–orbit": 0.0}, "dissociation_energy_of_GeMe(OH)3⁺_into_these_in_ωB97M-V_eV": 7.32}, {"dissociative attachment": "e⁻ + GeMe(OH)3 → GeMe(OH)2⁻ + OH", "eV": {"ωB97M-V": 2.65, "PBE0-D3(BJ)": 2.67, "r²SCAN-D4": 2.63, "B2GP-PLYP-D3(BJ)": 2.75, "CCSD(T)": 2.78}, "agreement": "They agree on its sign, and span 0.15 eV (6% of ωB97M-V's).", "of_which_eV": {"zero-point": -0.21, "spin–orbit": 0.0}}, {"dissociative attachment": "e⁻ + GeMe(OH)3 → GeMe(OH)2 + OH⁻", "eV": {"ωB97M-V": 2.82, "PBE0-D3(BJ)": 2.82, "r²SCAN-D4": 2.74, "B2GP-PLYP-D3(BJ)": 2.83, "CCSD(T)": 2.9}, "agreement": "They agree on its sign, and span 0.16 eV (6% of ωB97M-V's).", "of_which_eV": {"zero-point": -0.17, "spin–orbit": 0.0}}, {"ion pair": "e⁻ + GeMe(OH)3 → GeMe(OH)2⁺ + OH⁻ + e⁻", "eV": {"ωB97M-V": 9.74, "PBE0-D3(BJ)": 9.76, "r²SCAN-D4": 9.77, "B2GP-PLYP-D3(BJ)": 9.72, "CCSD(T)": 9.81}, "agreement": "They agree on its sign, and span 0.09 eV (1% of ωB97M-V's).", "of_which_eV": {"zero-point": -0.12, "spin–orbit": 0.0}}]}], "notes": ["In ωB97M-V the lowest dissociative ionisation here is e⁻ + GeMe(OH)3 → Ge(OH)3⁺ + CH3 + 2 e⁻, at 11.16 eV. It's the lowest in the other methods too.", "In ωB97M-V the lowest dissociative attachment here is e⁻ + GeMe(OH)3 → Ge(OH)3⁻ + CH3, at 0.93 eV. It's the lowest in the other methods too."]}, "structures": [{"species": "GeMe(OH)3", "spin": "singlet", "in_ωB97X-D3(BJ)": {"parts": [{"part": "Ge", "count": 1, "Hirshfeld_charge_e": 0.58}, {"part": "Me", "count": 1, "distances_Å": {"Ge–C": 1.92}, "Hirshfeld_charge_e": -0.03}, {"part": "OH", "count": 3, "distances_Å": {"Ge–O": 1.775}, "Hirshfeld_charge_e": -0.19}], "angles_degrees": {"C–Ge–O": [111, 112], "O–Ge–O": [107]}, "zero_point_energy_eV": 2.131, "atoms_Å": "Ge 0.000 0.000 0.000; C 0.135 -0.726 -1.772; H -0.788 -1.248 -2.025; H 0.301 0.080 -2.487; H 0.969 -1.427 -1.818; O 1.565 0.609 0.574; H 1.496 1.512 0.896; O -1.150 1.350 0.063; H -1.792 1.234 0.769; O -0.552 -1.220 1.165; H 0.024 -1.258 1.934"}}, {"species": "GeMe(OH)3⁺", "spin": "doublet", "⟨S²⟩_in_ωB97M-V": 0.76, "starts_relaxed": {"by the learned potential": 32, "by DFT": 2}, "in_ωB97X-D3(BJ)": {"parts": [{"part": "Ge", "count": 1, "Hirshfeld_charge_e": 0.75, "Hirshfeld_spin": 0.13}, {"part": "Me", "count": 1, "distances_Å": {"Ge–C": 2.255}, "Hirshfeld_charge_e": 0.33, "Hirshfeld_spin": 0.63}, {"part": "OH", "count": 3, "distances_Å": {"Ge–O": 1.719}, "Hirshfeld_charge_e": -0.03, "Hirshfeld_spin": 0.08}], "angles_degrees": {"C–Ge–O": [100], "O–Ge–O": [117]}, "zero_point_energy_eV": 2.071, "atoms_Å": "Ge 0.000 0.000 0.000; C 0.164 -0.874 -2.072; H -0.791 -1.395 -2.101; H 0.254 0.056 -2.629; H 1.063 -1.468 -1.923; O 1.638 0.456 0.255; H 1.868 1.381 0.090; O -1.129 1.260 -0.306; H -2.057 1.080 -0.100; O -0.574 -1.376 0.856; H 0.083 -1.906 1.329"}}], "run_times": ["ωB97X-D3(BJ) relaxations of a neutral species, with its vibrations, and its single points in four functionals and with spin–orbit coupling, and its ions at that structure, its Hartree–Fock orbitals and its dipole in small fields, in PySCF, 5 runs (2 to 11 atoms): 21 to 636 s each on 4 vCPUs (AMD EPYC).", "CCSD(T) in a quadruple-zeta basis, in PySCF, 15 runs (7 to 11 atoms): 59 to 1,373 s each on 16 vCPUs (AMD EPYC, Intel Xeon).", "search over the ions' shapes, conformers and spins, with the learned potential OrbMol-v2, 4 runs (4 to 11 atoms): 24 to 60 s each on 4 vCPUs (AMD EPYC).", "ωB97X-D3(BJ) relaxations of a cation, with its vibrations, and its single points in four functionals and with spin–orbit coupling, in PySCF, 5 runs (2 to 11 atoms): 16 to 848 s each on 4 vCPUs (AMD EPYC).", "ωB97X-D3(BJ) relaxations of an anion, in PySCF (11 atoms): 1,183 s on 4 vCPUs (AMD EPYC).", "ωB97X-D3(BJ) relaxations of an anion, with its vibrations, and its single points in four functionals and with spin–orbit coupling, in PySCF, 4 runs (2 to 9 atoms): 16 to 527 s each on 4 vCPUs (AMD EPYC).", "CCSD(T) in a quadruple-zeta basis, in PySCF, 6 runs (2 to 4 atoms): 8 to 14 s each on 4 vCPUs (AMD EPYC)."]}